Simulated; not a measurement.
{"formula": "CuGa2AsSe2", "space_group": "I-4m2", "property": "point defect", "of": {"defect": "Si on Ga's site"}, "method": {"name": "r²SCAN supercell at one k-point, searched from several starting structures in PBEsol, corrected for its size, and set against HSE06's band edges", "program": "VASP 6.6.1, with our DFT code for the band edges and the permittivity, and pydefect 0.10.1 for the correction", "known_error": "Twenty donors' levels were 0.15 eV from measured ones on average, but the seven deeper than 0.1 eV were 0.4 off and the worst 1.4; formation energies were 0.5 eV off for Schottky and Frenkel pairs, nearly all in halides, and a like calculation of neutral oxygen vacancies was 0.8 eV off."}, "notes": ["Charges from +1 to −1 were calculated, in a supercell of 54 atoms whose images lie 11.9 Å apart. There, at one mean-value k-point, away from Γ, VASP relaxed nine defect structures with PBEsol, and then, with r²SCAN, the best at each charge that the defect held. A relaxation stops, often at its first step in the second functional, once it is predicted to gain under 4 meV more in the first or 8 meV in the second, and that gain is counted. One that runs out of steps may have up to 50 meV left. The size correction (after Kumagai and Oba) uses a static permittivity of 11.2 to 12.2 by axis, from our DFT code's perturbation theory with r²SCAN. That functional gives this crystal a direct gap of only 0.19 eV, so the permittivity is a rough one, from a coarse k-mesh that avoids the points of high symmetry.", "The remaining notes are on the crystal's structure and ground state.", "r²SCAN puts Cu's and Ag's filled d levels too high, so such a compound's gap is typically 0.6 to 1.1 eV too narrow, and can close."], "caution": "Some of these results are doubtful; see the notes after them.", "structure": {"cell": {"a": 3.963, "c": 16.921}, "sites": [["Cu", "2a", 0, 0, 0], ["Ga", "4e", 0, 0, 0.3337], ["As", "2c", 0, 0.5, 0.25], ["Se", "4f", 0, 0.5, 0.5803]], "relaxed_in": "r²SCAN", "starting_structure": "a calculated one, made by putting other elements into a structure from the Materials Project or the Crystallography Open Database and relaxing it with the learned potential PET-OMat"}, "values": {"host_band_gap_eV": 0.89, "stable_charges": [1, 0], "transition_levels": [{"charges": "+1/0", "above_valence_band_eV": 0.88, "below_conduction_band_eV": 0.01, "kind": "shallow donor"}], "formation_energy_with_fermi_level_at_valence_band_top_eV": {"+1": 0.07, "0": 0.94}, "formation_energy_with_fermi_level_in_mid_gap_eV": 0.51, "growth_for_these_energies": {"favours_the_defect": "most", "chemical_potentials_from_elements_at_0_K_eV": {"Si": -0.04, "Ga": -0.7}, "in_equilibrium_with": ["the phases into which the crystal would decompose, in its place", "solid CuGaSe₂ from the Materials Project", "solid SiAs (structure by analogy)"]}}, "ground_state": {"method": "r²SCAN", "program": "our DFT code", "energy_above_hull_meV_per_atom": 12, "magnetic_order": "none"}, "notes_on_the_results": {"notes": ["Aligned by the mean electrostatic potential, HSE06's valence-band top lies 0.51 eV below r²SCAN's, and its conduction-band bottom 0.19 eV above r²SCAN's, whose gap is 0.19 eV with the supercell's settings. Unless it is said below, a deep level stays put while those edges move, so its depth changes by that edge's shift.", "The level (+1/0) is shallow: no deeper state of its electron was found by a search that began in PBEsol, and a hydrogen-like model with a calculated band mass of 0.086 free-electron masses binds it by under 0.01 eV.", "At a charge of +1, it has 2 Se at 2.37 Å and 2 As at 2.38 Å, where Ga had 2 As at 2.44 Å and 2 Se at 2.46 Å.", "These energies put the crystal 12 meV per atom above its competing phases of other formulas, which is within the functional's error, so it is taken as level with them, which narrows the chemical potentials' range or fixes them.", "With the Fermi level at the valence-band top, the formation energy is 2.67 eV at a charge of −1. By these runs that charge is never stable, and in a larger cell the defect may not keep it.", "With so narrow a gap in r²SCAN the bands are far from parabolic, so the band mass is rough, and so is a shallow level's depth. Only the nearest neighbours are listed, so longer bonds may be left out."]}, "run_times": {"this_property": ["Our DFT code, r²SCAN single point (6 atoms, 64 k-points): 6 s on 4 vCPUs (AMD EPYC).", "Our DFT code, HSE06 single point with band energies, 2 runs (6 atoms, 147 k-points): 45 s (bands at 1 k-point) and 72 s (bands at 3 k-points) on 16 vCPUs (AMD EPYC).", "Our DFT code, HSE06 single point (6 atoms, 147 k-points): 40 s on 16 vCPUs (AMD EPYC).", "Our DFT code, r²SCAN single point with band energies (6 atoms, 144 k-points, bands at 4 k-points): 8 s on 4 vCPUs (AMD EPYC).", "Our DFT code, r²SCAN DFPT permittivity and Born charges with their ground state (6 atoms, 64 k-points): 4.4 min on 4 vCPUs (AMD EPYC).", "Our DFT code, r²SCAN DFPT Γ-point phonons with their ground state (6 atoms, 64 k-points): 14 min on 4 vCPUs (AMD EPYC).", "pydefect, finite-size charge corrections, 13 runs: 2 to 3 s each on 4 vCPUs, summing to 28 s.", "Its runs, timed or not, include those on the perfect crystal, and any on an element, but not those behind its hull of competing phases."]}}